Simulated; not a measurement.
{"formula": "ScFeGe", "space_group": "P4/nmm", "property": "relaxed structure and formation energy", "method": {"name": "r²SCAN", "program": "dft", "known_error": "On magnetic metals in our tests, it missed measured formation enthalpies by 0.08 eV per atom and volumes by 2% on average. Its competing phases and elements may have used any of our builds. Put on one zero, their energies agreed within 0.13 meV per atom in nine of ten, but about one magnetic run in fifty ended in another state."}, "notes": ["The hull is built from a list of measured and predicted phases of these elements, in the same method. Most of those were relaxed by a learned potential and then loosely by DFT, which in a few left the potential's cell as it was.", "In our tests the cohesive energies of 22 transition metals missed by 0.4 eV per atom on average, and a compound carries its elements' errors in proportion.", "The states at the Fermi level are averaged over about 0.1 eV.", "The formation energy is relative to hcp Sc (ferromagnetic in r²SCAN, unlike the real metal; the moments lower that metal by about 40 meV per Sc atom), ferromagnetic bcc Fe and diamond Ge.", "r²SCAN puts the magnetic metals Cr, Fe and Co too low in energy beside many of their compounds, so one that has been made can seem unstable, most of all where that element is among its competing phases. In our tests, the formation energies of CoSb, Co₂P, Zr₂Co, HfCo₂, FeGe, FeSi and Cr₃Si lay about 0.1 to 0.2 eV per atom above measured ones, but those of Pt's alloys with Cr or Fe (CrPt₃, FePt, FePt₃ and Fe₃Pt) lay about as far below.", "r²SCAN can give a metal moments that are too large, or that the real one lacks, and can choose the wrong order."], "caution": "Some of these results are doubtful; see the notes after them.", "structure": {"origin_choice": 2, "cell": {"a": 3.808, "c": 6.876}, "sites": [["Sc", "2c", 0.25, 0.25, 0.3349], ["Fe", "2a", 0.75, 0.25, 0], ["Ge", "2c", 0.25, 0.25, 0.7507]], "relaxed_in": "r²SCAN", "before_relaxation": {"source": "a calculated one from the Alexandria database", "space_group": "P4/nmm", "origin_choice": 2, "cell": {"a": 3.996, "c": 6.126}, "sites": [["Sc", "2c", 0.25, 0.25, 0.3007], ["Fe", "2a", 0.75, 0.25, 0], ["Ge", "2c", 0.25, 0.25, 0.7817]]}}, "values": {"formation_energy_eV_per_atom": -0.592, "energy_above_hull_meV_per_atom": 4, "cohesive_energy_eV_per_atom": 4.78, "band_gap_eV": 0.0, "states_at_fermi_level_per_eV_per_atom": 0.53, "unenhanced_sommerfeld_coefficient_mJ_per_K2_per_mol_of_atoms": 1.26, "density_g_per_cm3": 5.78, "volume_Å3_per_atom": 16.62, "magnetic_order": "antiferromagnetic", "kind_of_order_is_decided_in_this_method": false, "net_moment_μB_per_formula_unit": 0.0, "dimensions_of_bonding": 3, "is_polar": false, "nearest_neighbours_Å": {"Fe–Ge": 2.56, "Sc–Ge": 2.76}, "neighbours": {"Sc": "5 Ge (4 at 2.76 and 1 at 2.86 Å), 4 Fe at 2.99 Å and 4 Sc at 3.52 Å", "Fe": "4 Ge at 2.56 Å, 4 Fe at 2.69 Å and 4 Sc at 2.99 Å [cuboctahedron]", "Ge": "4 Fe at 2.56 Å and 5 Sc (4 at 2.76 and 1 at 2.86 Å)"}, "shortest_distances_of_other_pairs_Å": {"Ge–Ge": 3.81}, "lowest_mixture_of_other_formulas": [{"formula": "ScGe", "space_group": "Cmcm", "share_of_atoms": 0.667, "formation_energy_eV_per_atom": -0.895, "structure_is_from": "the Materials Project"}, {"formula": "Fe", "share_of_atoms": 0.333}], "energy_above_that_mixture_meV_per_atom": 4}, "notes_on_the_results": {"notes": ["DFT reaches this structure both by itself and after a learned potential has taken the relaxation's first steps. No distortion of lower symmetry was looked for, except any that an order of spins or orbitals brings, so the crystal may be unstable against one.", "Another structure of this formula, one from the Materials Project in space group P-62m, lies 19 meV per atom above the crystal.", "The magnetic order is undecided, since the lowest states are too close to rank with confidence."]}, "run_times": {"relaxation_and_ground_state": ["The learned potential PET-OMat, first guess at the structure, which DFT may not use (6 atoms): 9 s on 4 vCPUs (AMD EPYC).", "r²SCAN single point, 18 runs: from 5 s (6 atoms, 400 k-points, light settings) to 22 s (12 atoms, 256 k-points, spin-polarised, light settings) on 4 vCPUs (Intel Xeon), summing to 4.0 min.", "r²SCAN single point, 8 runs (spin-polarised): from 10 s (12 atoms, 484 k-points) to 39 s (12 atoms, 216 k-points, light settings) on 16 vCPUs (Intel Xeon), summing to 3.0 min.", "r²SCAN relaxation, 2 runs (spin-polarised, 6 steps): 12 s (6 atoms, 384 k-points) and 16 s (12 atoms, 200 k-points) on 16 vCPUs (Intel Xeon).", "r²SCAN relaxation, 2 runs (6 atoms, 150 k-points, spin-polarised): 11 s (2 steps) and 25 s (9 steps) on 4 vCPUs (Intel Xeon).", "r²SCAN single point with band energies (24 atoms, 242 k-points, bands at 77 k-points, spin-polarised): 67 s on 16 vCPUs (Intel Xeon).", "Together these used 93 vCPU-minutes."]}}